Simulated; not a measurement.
{"formula": "Ba2GeTe2Se2", "space_group": "P2_1/m", "property": "Seebeck coefficient against doping and temperature", "of": {"carriers": "holes"}, "method": {"name": "Boltzmann equation at a constant relaxation time, on HSE06's bands with spin–orbit coupling, as our own script fitted them to its levels and r²SCAN's", "program": "The DFT code and BoltzTraP2 26.3.1", "known_error": "In our only tests with gaps over 1 eV in r²SCAN, on three oxides and TiCoSb, whose gaps reach 2.2 eV, it fell short of all 14 measured coefficients, typically by a third. Our checks add no k-points between the lines that a note describes, so a value can occasionally be off by several times what they show, above all where many bands cross near an edge, as in a supercell."}, "notes": ["Each mass is that of one parabolic band with as many holes and the same conductivity or Seebeck coefficient.", "The values without an axis are for grains of all orientations side by side. In so low a symmetry the axes are the conductivity's principal ones, which are found anew at each doping and temperature.", "While one sign of carrier conducts, the coefficient depends on how the relaxation time changes with energy, and not on its length. The second set of values has scattering in proportion to the density of states, which in doped crystals missed measurements by more, nearly always falling short, and sometimes had the wrong sign.", "The highest power factor is sought among the dopings of 10¹⁷ to 10²¹ per cm³ that give the coefficient the carriers' own sign, and leave the Fermi level within 0.5 eV of the gap.", "Doping only moves the Fermi level in the static crystal's bands, which is crude at 10²¹ per cm³. Phonon drag and polarons are left out, and whether the crystal can be so doped or so heated isn't calculated.", "The remaining notes are on the crystal's structure and ground state.", "Without spin–orbit coupling, a narrow gap in r²SCAN+rVV10 of a compound of Sb, Te, Hg or Tl can be too wide as well as too narrow.", "With spin–orbit coupling a gap in r²SCAN+rVV10 is usually too narrow, so it needn't be nearer the real one than the gap without."], "values": {"net_doping_per_cm3": [1e+18, 1e+19, 1e+20, 1e+21], "seebeck_coefficient_microvolt_per_K": {"300 K": [409, 220, 79, 18], "600 K": [512, 317, 145, 40], "900 K": [575, 379, 195, 64]}, "seebeck_coefficient_with_scattering_by_density_of_states_microvolt_per_K": {"300 K": [349, 162, 33, -10], "600 K": [442, 247, 77, -14], "900 K": [499, 303, 119, -8]}, "seebeck_coefficient_by_axis_microvolt_per_K": {"best conducting": {"300 K": [410, 220, 78, 27], "600 K": [512, 317, 144, 47], "900 K": [577, 380, 197, 67]}, "second": {"300 K": [409, 220, 81, 11], "600 K": [513, 318, 145, 30], "900 K": [574, 378, 193, 55]}, "third": {"300 K": [408, 219, 81, -10], "600 K": [512, 317, 144, 23], "900 K": [572, 376, 191, 60]}}, "conductivity_over_relaxation_time_1e18_per_ohm_m_s": {"300 K": [0.056, 0.54, 4.4, 20], "600 K": [0.046, 0.45, 3.9, 19], "900 K": [0.037, 0.36, 3.3, 18]}, "conductivity_over_relaxation_time_by_axis_1e18_per_ohm_m_s": {"best conducting": {"300 K": [0.1, 1.0, 8.1, 39], "600 K": [0.084, 0.82, 7.1, 37], "900 K": [0.068, 0.67, 6.0, 34]}, "second": {"300 K": [0.034, 0.33, 2.7, 12], "600 K": [0.028, 0.27, 2.4, 11], "900 K": [0.022, 0.22, 2.0, 10]}, "third": {"300 K": [0.032, 0.31, 2.5, 9.0], "600 K": [0.026, 0.25, 2.2, 8.9], "900 K": [0.021, 0.2, 1.8, 8.7]}}, "undoped_seebeck_coefficient_microvolt_per_K": {"900 K": -70}, "undoped_seebeck_coefficient_with_scattering_by_density_of_states_microvolt_per_K": {"900 K": 283}, "undoped_seebeck_coefficient_by_axis_microvolt_per_K": {"best conducting": {"900 K": -621}, "second": {"900 K": 345}, "third": {"900 K": 687}}, "undoped_conductivity_over_relaxation_time_1e18_per_ohm_m_s": {"900 K": 0.00099}, "undoped_conductivity_over_relaxation_time_by_axis_1e18_per_ohm_m_s": {"best conducting": {"900 K": 0.0014}, "second": {"900 K": 0.0013}, "third": {"900 K": 0.00032}}, "undoped_carriers_of_each_sign_per_cm3": {"900 K": 1.3e+16}, "fermi_level_below_the_valence_band_top_eV": {"300 K": [-0.06, 0.01, 0.12, 0.39], "600 K": [-0.18, -0.06, 0.1, 0.38], "900 K": [-0.33, -0.15, 0.05, 0.35]}, "conductivity_mass_in_electron_masses": {"300 K": [0.5, 0.52, 0.64, 1.4], "600 K": [0.62, 0.63, 0.73, 1.5], "900 K": [0.77, 0.78, 0.87, 1.6]}, "seebeck_mass_in_electron_masses": {"300 K": [0.52, 0.53, 0.59, 0.61], "600 K": [0.58, 0.58, 0.62, 0.67], "900 K": [0.63, 0.63, 0.66, 0.72]}, "highest_power_factor_over_relaxation_time_1e10_W_per_m_K2_s": {"300 K": 3.1, "600 K": 8.1, "900 K": 13}, "doping_at_that_power_factor_per_cm3": {"300 K": 4e+19, "600 K": 1e+20, "900 K": 2e+20}, "seebeck_coefficient_at_that_power_factor_microvolt_per_K": {"300 K": 130, "600 K": 145, "900 K": 158}, "gap_of_these_bands_eV": 1.42}, "structure": {"cell": {"a": 7.429, "b": 7.211, "c": 9.296, "beta": 108.36}, "sites": [["Ba", "2e", 0.219, 0.25, 0.0546], ["Ba", "2e", 0.2292, 0.25, 0.5568], ["Ge", "2e", 0.7856, 0.25, 0.1989], ["Te", "2e", 0.6062, 0.25, 0.3955], ["Te", "2e", 0.6144, 0.25, 0.9112], ["Se", "4f", 0.0039, 0.0041, 0.7458]], "relaxed_in": "r²SCAN+rVV10", "starting_structure": "a calculated one from the Materials Project"}, "ground_state": {"method": "r²SCAN+rVV10", "program": "dft", "energy_above_hull_meV_per_atom": 0, "magnetic_order": "none"}, "notes_on_the_results": {"notes": ["The bands are r²SCAN's, corrected by a fit to HSE06's own levels at 36 k-points. Near the edges the fit misses a point that is left out of it by about 1 meV, on average.", "The bands have a gap of 1.42 eV, against a gap of 1.02 eV in r²SCAN with spin–orbit coupling.", "Within 0.3 eV of their top, the valence bands have maxima at Γ (one valley).", "The sums count the calculated bands' states within 1.2 eV of the band edges, with BoltzTraP2's limit on the Fermi function's argument (fd._FD_XMAX) set to 60. For the second set, our script finds the mean squared velocity at each energy in bins of 0.005 meV, on up to eight randomly shifted k-meshes.", "BoltzTraP2 interpolated the bands from 966 k-points that symmetry leaves distinct, and misses further points near the edges by about 1 meV. The crystal's lattice planes lie up to 8.8 Å apart, so each k-point near a band edge was put on a line of 12 across the zone, at right angles to those planes. As a check, the sums were repeated with lines of half as many, and with a Fourier series that is smoother from one line to the next, each time with other random shifts. That changes the given tables of Seebeck coefficients and conductivities by 1% or less, with a coefficient's size taken as at least 86 μV/K and at most 500.", "The undoped values hang on the gap, and the coefficient above all on the assumption that electrons and holes have the same relaxation time. At 900 K the two sets disagree even in its sign, so the bands alone don't settle it. At 900 K they hold only for a perfect crystal, since a real one's defects can outnumber so few carriers. At 300 and 600 K so few carriers cross the gap that they aren't given."]}, "run_times": {"this_property": ["r²SCAN single point (14 atoms, 24 k-points): 16 s on 4 vCPUs (AMD EPYC).", "r²SCAN single point (14 atoms, 90 k-points): 15 s on 16 vCPUs (AMD EPYC).", "r²SCAN single point with band energies (14 atoms, 24 k-points, bands at 75 k-points): 16 s on 16 vCPUs (AMD EPYC).", "r²SCAN single point with band energies (14 atoms, 24 k-points, bands at 22 k-points): 26 s on 4 vCPUs (AMD EPYC).", "r²SCAN+SOC single point with band energies, 7 runs (14 atoms, 24 k-points): from 18 s (bands at 6 k-points) to 66 s (bands at 63 k-points) on 16 vCPUs (AMD EPYC), summing to 5.8 min.", "Gaussian-process model of a hybrid's correction to the bands, 3 runs: 2 s each on 4 vCPUs (AMD EPYC), summing to 6 s.", "HSE06+SOC single point with band energies, 5 runs (14 atoms, 12 k-points, bands at 6 k-points, light settings): 84 to 90 s each on 32 vCPUs (AMD EPYC), summing to 7.3 min.", "r²SCAN+SOC single point with band energies, 9 runs (14 atoms, 24 k-points): from 95 s (bands at 77 k-points) to 14 min (bands at 76 k-points) on 16 vCPUs (Intel Xeon), summing to 33 min.", "BoltzTraP2, band interpolation and Boltzmann transport, 3 runs (14 atoms, 9 bands): from 11 s (822 irreducible k-points) to 17 s (966 irreducible k-points) on 4 vCPUs (AMD EPYC), summing to 40 s.", "BoltzTraP2, band interpolation and search for valleys (14 atoms, 9 bands, 284 irreducible k-points): 3 s on 4 vCPUs (AMD EPYC).", "Together these used 14 vCPU-hours."]}}